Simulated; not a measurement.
{"formula": "MnNi12Ga3", "space_group": "P4/mmm", "property": "Bader charges", "method": {"name": "r²SCAN, with Bader's analysis of the density", "program": "our DFT code", "known_error": "In our tests on over 100 crystals, our DFT code's and VASP's mean charges of an element differed by 0.01 e in the median, and by about 0.3 e at most, in perchlorates, where our DFT code's match a calculation with all the electrons."}, "notes": ["Sites are numbered by element in the order of the structure's list, and are given only where an element's atoms differ by 0.05 e or more.", "A Bader charge is not an oxidation state: in a salt it's usually smaller, and in an alloy it also counts how the atoms share the space.", "Our own script averages the atoms' charges, and gives any maximum of the density on a bond between two like atoms of a non-metal or metalloid to those atoms.", "Electrons between the atoms, as in an electride, count as an atom's unless the density has a maximum there.", "The remaining notes are on the crystal's structure and ground state.", "r²SCAN can give a metal moments that are too large, or that the real one lacks, and can choose the wrong order."], "values": {"mean_charges_e": {"Mn": 0.69, "Ni": -0.17, "Ga": 0.45}, "charges_of_unlike_sites_e": {"Ni1": -0.22, "Ni2": -0.15, "Ni3": -0.15, "Ni4": -0.19, "Ni5": -0.15}, "mean_basin_volumes_Å3": {"Mn": 10.0, "Ni": 11.2, "Ga": 10.9}}, "structure": {"cell": {"a": 3.547, "c": 14.122}, "sites": [["Mn", "1a", 0, 0, 0], ["Ni", "1c", 0.5, 0.5, 0], ["Ni", "1d", 0.5, 0.5, 0.5], ["Ni", "2h", 0.5, 0.5, 0.2505], ["Ni", "4i", 0, 0.5, 0.1255], ["Ni", "4i", 0, 0.5, 0.3748], ["Ga", "1b", 0, 0, 0.5], ["Ga", "2g", 0, 0, 0.2503]], "relaxed_in": "r²SCAN", "starting_structure": "a calculated one from the Alexandria database"}, "ground_state": {"method": "r²SCAN", "program": "our DFT code", "energy_above_hull_meV_per_atom": 5, "magnetic_order": "ferromagnetic"}, "run_times": {"this_property": ["Our DFT code, r²SCAN single point with Bader charges (16 atoms, 1,176 k-points, spin-polarised): 64 s on 16 vCPUs (AMD EPYC)."]}}